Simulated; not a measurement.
{"formula": "Nb2SnC", "space_group": "P6_3/mmc", "property": "relaxed structure and ground state", "method": {"name": "optB88-vdW", "program": "VASP 6.6.1", "in_general": "The crystal is relaxed with density functional theory in VASP, a plane-wave PAW code, using optB88-vdW, a nonlocal van der Waals functional, with spin. DFT starts from a learned potential's guess (PET-MAD or PET-OMat) where that lies near the starting structure, and from the starting structure too where the guess goes far. A few collinear magnetic orders are tried wherever a moment survives, and the relaxation keeps the starting symmetry unless such an order lowers it. All this is at 0 K, for perfectly ordered crystals, without zero-point energy, spin–orbit coupling or a Hubbard U. VASP gives the energies, forces and stresses, and our own optimiser moves the atoms and the cell, with the stress corrected for the finite cutoff."}, "values": {"volume_Å3_per_atom": 16.08, "density_g_per_cm3": 8.17, "formation_energy_eV_per_atom": -0.453, "band_gap_eV": 0.0, "magnetic_order": "none"}, "structure": {"cell": {"a": 3.282, "c": 13.792}, "sites": [["Nb", "4f", "1/3", "2/3", 0.5825], ["Sn", "2c", "1/3", "2/3", 0.25], ["C", "2a", 0, 0, 0]], "relaxed_in": "optB88-vdW", "starting_structure": "a calculated one from the Materials Project", "before_relaxation": {"space_group": "P6_3/mmc", "cell": {"a": 3.283, "c": 13.769}, "sites": [["Nb", "4f", "1/3", "2/3", 0.5833], ["Sn", "2c", "1/3", "2/3", 0.25], ["C", "2a", 0, 0, 0]]}}, "notes_on_the_results": {"notes": ["Relaxed Nb₂SnC: space group P6_3/mmc, 8 atoms in the primitive cell, 16.08 Å³ per atom, 8.17 g/cm³", "Neighbours: Nb has 3 C at 2.21 Å, 9 Nb (3 at 2.96 and 6 at 3.28 Å) and 3 Sn at 2.99 Å. Sn has 6 Nb at 2.99 Å and 6 Sn at 3.28 Å [anticuboctahedron]. C has 6 Nb at 2.21 Å [CNb₆ octahedron, angles 84 to 96°].", "Formation energy: −0.453 eV per atom, from bcc Nb (space group Im-3m), grey Sn (space group Fd-3m) and graphite (space group P6_3/mmc).", "Magnetism: no moments. No lower state came from starting with parallel spins.", "Band gap (optB88-vdW): none, so it is a metal. The density of states at the Fermi level, averaged over about 0.1 eV, is 0.43 per eV per atom."]}, "run_times": {"this_calculation": ["VASP, optB88-vdW single point, 4 runs (8 atoms): from 46 s (72 k-points, spin-polarised, light settings) to 71 s (300 k-points, spin-polarised, light settings) on 16 vCPUs (AMD EPYC), summing to 3.6 min.", "The learned potential PET-OMat, finite-difference Hessian to precondition DFT's relaxation, 2 runs (8 atoms): 9 to 14 s each on 4 vCPUs (AMD EPYC).", "VASP, optB88-vdW relaxation, 2 runs (8 atoms, 3 steps): 3.1 min (243 k-points) and 4.7 min (432 k-points) on 16 vCPUs (AMD EPYC).", "VASP, optB88-vdW single point with band energies (8 atoms, 432 k-points, bands at 96 k-points): 83 s on 16 vCPUs (AMD EPYC).", "Together these used 3.4 vCPU-hours."]}}